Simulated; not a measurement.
{"material": "amorphous SiO₂/largely crystalline HfO₂ with an oxide layer of 75% La and 25% Tl", "family": "dipole layers between amorphous silica and largely crystalline hafnia", "design": {"dopant": "Tl", "codopant": "La", "share": 75}, "added_cations_1e14_per_cm2": {"La": 5.44, "Tl": 1.81}, "method": "Learned potentials made this structure. NEP89 quenched the two films, and PET-MAD relaxed them, and then, with every mass set to 25 u, melted the middle of the stack at 5000 K, held it at 3200 K for 4.5 ps, cooled it to 1400 K in 9 ps and then to 100 K, and relaxed it. r²SCAN at 500 eV (PAW, Γ point, dipole correction) then relaxed it for up to 12 steps, towards 0.12 eV/Å. Atoms tagged 0 stayed where the potentials put them, and those tagged 2 moved as one body. The undoped stacks' and crystalline oxides' values were calculated beforehand in the DFT code, with the same PAW files. A threshold shift is the vacuum step of a blank, which is the same stack with a layer of HfO₂, less this stack's.", "check_against_measurements": "This method missed its check: for six elements, differences between mean shifts were 0.32 V off, where 0.25 was allowed and predicting no change gives 0.44. That supports a large change's direction, and not its size. The other quantities are unchecked. No measured shift was compared for Tl.", "limits": "There is no silicon channel, gate metal or fixed charge, and the layer was put at the interface by hand. The potentials have no explicit long-range electrostatics. PET-MAD's energies favour large dipoles more than r²SCAN's do, so it probably exaggerates differences between layers. The slab's free faces can set its gap. The melt's height is fixed by an assumed volume for each oxide, which the added thickness mostly repeats.", "note": "This is one small glass. Its step scatters from glass to glass by 0.6 to 1.2 V, depending on the layer, so only the mean of many is a prediction. A state's shares are as the DFT code divides it among the atoms, and another division would give other shares.", "zero_of_the_shifts": "The blank only adds HfO₂ to HfO₂, which should shift nothing, yet its vacuum step lies 0.26 ± 0.05 V from that of the stack with no layer, for an unknown cause. So the zero of these shifts is unsure by about that much, and those from the blank were mostly more negative than the measured ones.", "threshold_shift_of_all_cells_V": {"mean": -0.825, "standard_error": 0.069, "cells": 127, "mean_from_the_stack_with_no_layer": -0.556}, "r2SCAN": {"vacuum_step_hafnia_less_silica_eV": -1.809, "slab_gap_eV": 3.953, "highest_filled_state_shares": {"O": 0.93, "Si": 0.0, "Hf": 0.03, "Tl": 0.01, "La": 0.03}, "lowest_empty_state_shares": {"O": 0.38, "Si": 0.0, "Hf": 0.61, "Tl": 0.0, "La": 0.0}, "threshold_shift_V": 0.782, "largest_force_left_eV_per_angstrom": 0.183, "dopants": {"La": {"effective_coordination_number": 4.93, "oxygen_bond_angstrom": 2.41, "share_of_its_oxygens_on_Si": 0.48, "share_of_its_oxygens_on_Hf": 0.74}, "Tl": {"effective_coordination_number": 5.0, "oxygen_bond_angstrom": 2.697, "share_of_its_oxygens_on_Si": 0.18, "share_of_its_oxygens_on_Hf": 1.0}}, "Si_O_Si_bridges": 41, "oxygens_on_one_Si": 14, "O_O_bonds": 0}, "structure_from_the_learned_potentials": {"cell_angstrom": [10.5, 10.5, 29.0], "elements": "O Si O Si O O O O O O Si O Si O O O O Si O Si O O O Si O O Si O O O O Si Si Si O O Si O Si O O O O O O O Si Si Si O Si O Si Si O Si O O O O Si O Si Si O O O O O O Si O O Hf O O O O O O O Hf O O Hf O O Hf Hf Hf Hf O O O O O Hf O O O O O Hf O Hf Hf Hf O Hf O Hf Hf O O O Hf O Hf Hf O O O O Hf O O O O O O Hf O O Hf O O Hf O O Hf Hf O O O Tl O O La La La O O La La O O O Tl O La O O", "tags": "100011000101101101011011100110011111000111001110001001111000010000000100112112122211122211122211212112212121122112112112212212222112221121122211111111111111111111", "positions_angstrom": [[1.767, 4.069, 9.208], [8.499, 0.38, 6.261], [6.005, 5.307, 7.854], [9.253, 5.872, 6.796], [6.265, 2.371, 12.033], [6.835, 3.653, 9.86], [2.183, 1.842, 8.042], [8.112, 10.235, 7.704], [0.698, 2.908, 6.122], [6.43, 8.898, 9.096], [9.8, 2.844, 6.969], [10.254, 5.785, 10.095], [9.987, 1.985, 9.956], [5.594, 0.103, 7.235], [2.182, 1.373, 12.783], [8.524, 1.846, 10.611], [1.512, 9.627, 7.711], [6.642, 8.1, 10.491], [10.091, 1.973, 8.305], [9.507, 7.15, 9.642], [4.219, 3.775, 9.332], [7.318, 10.379, 5.249], [6.393, 1.006, 9.56], [2.849, 2.854, 9.196], [6.614, 9.32, 11.592], [7.854, 5.862, 5.964], [1.434, 7.113, 5.947], [0.824, 8.266, 16.713], [2.104, 9.727, 11.257], [1.994, 0.681, 5.682], [9.397, 4.352, 7.335], [1.468, 7.694, 15.313], [2.898, 0.633, 11.539], [2.668, 5.152, 16.339], [2.041, 8.971, 14.494], [5.609, 6.938, 10.957], [5.011, 2.874, 6.046], [5.503, 6.865, 5.746], [4.252, 7.87, 5.754], [8.095, 7.3, 10.468], [7.608, 7.182, 13.787], [0.247, 0.611, 10.281], [9.069, 6.907, 8.06], [4.816, 9.271, 5.038], [10.414, 8.443, 10.149], [3.876, 4.23, 15.789], [5.559, 9.725, 12.752], [2.5, 8.381, 8.102], [2.096, 2.129, 6.438], [8.59, 2.023, 6.239], [0.419, 9.719, 11.069], [5.71, 4.23, 5.465], [5.738, 3.947, 8.73], [0.908, 4.671, 10.462], [4.908, 8.368, 13.391], [6.942, 2.134, 10.611], [1.925, 5.328, 11.51], [1.685, 7.072, 7.566], [0.053, 6.23, 5.828], [9.991, 10.393, 5.955], [1.025, 9.971, 6.18], [3.052, 1.759, 10.4], [6.66, 10.376, 8.417], [6.28, 5.552, 6.252], [3.852, 8.416, 7.221], [5.303, 1.534, 5.164], [3.381, 3.003, 6.012], [5.571, 2.79, 7.591], [1.128, 8.597, 5.352], [4.38, 0.2, 12.123], [5.718, 0.02, 5.612], [2.946, 6.941, 5.261], [10.228, 2.813, 19.009], [7.747, 9.254, 18.388], [6.375, 9.14, 22.142], [6.643, 0.511, 18.061], [9.677, 0.126, 18.142], [6.372, 3.893, 22.143], [8.866, 3.084, 16.709], [8.125, 3.567, 23.954], [8.124, 8.818, 23.955], [4.622, 5.007, 22.437], [6.567, 7.785, 18.988], [0.974, 0.155, 20.257], [9.592, 1.21, 19.883], [9.873, 9.141, 22.139], [1.131, 1.125, 23.902], [8.123, 10.256, 22.429], [2.95, 4.192, 19.586], [2.935, 0.921, 19.756], [8.574, 3.876, 18.479], [9.876, 1.166, 21.948], [4.625, 1.125, 23.901], [2.871, 3.894, 22.144], [5.318, 4.679, 13.665], [6.298, 10.356, 14.059], [4.625, 10.255, 22.43], [4.484, 2.45, 19.765], [1.122, 3.565, 23.962], [10.111, 0.957, 15.132], [1.23, 7.733, 19.677], [6.374, 6.417, 21.952], [2.873, 7.671, 23.533], [1.207, 4.469, 16.061], [2.873, 2.418, 23.529], [6.438, 8.139, 14.927], [9.874, 2.42, 23.53], [2.465, 10.21, 18.215], [1.091, 0.21, 14.082], [1.119, 8.818, 23.956], [1.124, 5.005, 22.436], [10.212, 6.444, 19.8], [10.425, 9.846, 12.58], [2.876, 1.171, 21.942], [7.979, 10.39, 20.278], [0.68, 9.194, 18.449], [4.619, 3.565, 23.958], [6.4, 5.959, 19.61], [5.962, 4.651, 15.686], [9.877, 3.89, 22.143], [8.117, 1.128, 23.899], [8.22, 5.34, 20.24], [1.13, 6.377, 23.906], [1.122, 10.257, 22.428], [9.361, 8.131, 18.963], [2.878, 6.421, 21.949], [2.872, 9.145, 22.147], [9.873, 6.417, 21.952], [8.126, 6.377, 23.907], [2.226, 2.52, 18.785], [6.155, 1.328, 19.825], [6.372, 1.167, 21.943], [4.625, 8.814, 23.955], [6.375, 7.669, 23.534], [5.968, 2.54, 15.484], [7.83, 2.485, 19.807], [9.874, 7.673, 23.531], [2.69, 6.672, 15.72], [5.816, 6.628, 15.97], [6.372, 2.42, 23.527], [8.126, 5.007, 22.434], [4.624, 6.374, 23.911], [4.646, 10.404, 20.294], [4.663, 5.141, 20.282], [3.64, 7.762, 19.704], [2.938, 8.055, 9.6], [0.361, 6.904, 14.479], [9.512, 5.674, 15.694], [0.802, 2.263, 16.8], [7.751, 1.094, 15.738], [1.214, 5.02, 20.314], [9.759, 5.496, 18.1], [4.466, 2.474, 13.812], [3.302, 7.185, 11.563], [7.744, 4.666, 14.691], [7.611, 9.08, 16.364], [2.928, 5.254, 17.966], [3.918, 9.944, 16.251], [6.712, 4.791, 17.971], [7.076, 5.31, 12.505], [2.395, 1.167, 15.407], [0.058, 3.285, 10.784]]}, "structure_after_r2SCAN": {"cell_angstrom": [10.5, 10.5, 29.0], "elements": "O Si O Si O O O O O O Si O Si O O O O Si O Si O O O Si O O Si O O O O Si Si Si O O Si O Si O O O O O O O Si Si Si O Si O Si Si O Si O O O O Si O Si Si O O O O O O Si O O Hf O O O O O O O Hf O O Hf O O Hf Hf Hf Hf O O O O O Hf O O O O O Hf O Hf Hf Hf O Hf O Hf Hf O O O Hf O Hf Hf O O O O Hf O O O O O O Hf O O Hf O O Hf O O Hf Hf O O O Tl O O La La La O O La La O O O Tl O La O O", "tags": "100011000101101101011011100110011111000111001110001001111000010000000100112112122211122211122211212112212121122112112112212212222112221121122211111111111111111111", "positions_angstrom": [[1.742, 4.087, 9.219], [8.499, 0.38, 6.261], [6.005, 5.307, 7.854], [9.253, 5.872, 6.796], [6.439, 2.472, 12.012], [6.884, 3.624, 9.8], [2.183, 1.842, 8.042], [8.112, 10.235, 7.704], [0.698, 2.908, 6.122], [6.432, 8.861, 9.029], [9.8, 2.844, 6.969], [10.231, 5.73, 10.124], [9.977, 1.886, 9.919], [5.594, 0.103, 7.235], [1.754, 1.308, 12.61], [8.523, 1.663, 10.533], [1.512, 9.627, 7.711], [6.544, 7.999, 10.4], [10.091, 1.973, 8.305], [9.443, 7.074, 9.653], [4.222, 3.763, 9.367], [7.318, 10.379, 5.249], [6.335, 0.984, 9.567], [2.82, 2.865, 9.198], [6.304, 9.2, 11.496], [7.854, 5.862, 5.964], [1.434, 7.113, 5.947], [-0.198, 8.126, 16.454], [1.97, 9.622, 11.261], [1.994, 0.681, 5.682], [9.397, 4.352, 7.335], [0.834, 7.813, 15.203], [2.654, 0.594, 11.474], [1.925, 5.282, 16.181], [1.419, 9.237, 14.706], [5.543, 6.774, 10.781], [5.011, 2.874, 6.046], [5.503, 6.865, 5.746], [4.252, 7.87, 5.754], [8.029, 7.262, 10.456], [7.279, 7.068, 13.742], [0.275, 0.52, 10.161], [9.069, 6.907, 8.06], [4.816, 9.271, 5.038], [10.363, 8.362, 10.075], [3.158, 4.468, 15.532], [5.2, 9.673, 12.574], [2.5, 8.381, 8.102], [2.096, 2.129, 6.438], [8.59, 2.023, 6.239], [0.316, 9.632, 10.982], [5.71, 4.23, 5.465], [5.738, 3.947, 8.73], [0.829, 4.565, 10.49], [4.441, 8.321, 13.129], [6.981, 2.103, 10.573], [1.824, 5.042, 11.656], [1.685, 7.072, 7.566], [0.053, 6.23, 5.828], [9.991, 10.393, 5.955], [1.025, 9.971, 6.18], [2.918, 1.792, 10.422], [6.66, 10.376, 8.417], [6.28, 5.552, 6.252], [3.852, 8.416, 7.221], [5.303, 1.534, 5.164], [3.381, 3.003, 6.012], [5.571, 2.79, 7.591], [1.128, 8.597, 5.352], [4.144, 0.298, 12.077], [5.718, 0.02, 5.612], [2.946, 6.941, 5.261], [9.358, 2.76, 18.834], [6.932, 9.125, 18.162], [5.504, 8.97, 21.858], [5.789, 0.35, 17.789], [8.809, 0.016, 17.91], [5.501, 3.723, 21.86], [7.966, 2.868, 16.569], [7.254, 3.397, 23.67], [7.253, 8.649, 23.671], [3.751, 4.838, 22.153], [5.734, 7.66, 18.746], [0.11, -0.01, 19.978], [8.716, 1.114, 19.609], [9.002, 8.971, 21.855], [0.26, 0.955, 23.618], [7.252, 10.086, 22.145], [2.101, 3.998, 19.379], [2.062, 0.74, 19.466], [7.692, 3.793, 18.248], [9.005, 0.997, 21.664], [3.754, 0.955, 23.617], [2.0, 3.724, 21.86], [4.74, 4.801, 13.408], [5.956, 10.127, 13.921], [3.754, 10.085, 22.146], [3.615, 2.282, 19.482], [0.25, 3.395, 23.678], [9.414, 1.016, 14.907], [0.415, 7.566, 19.337], [5.503, 6.248, 21.668], [2.002, 7.501, 23.25], [0.493, 4.647, 15.748], [2.002, 2.248, 23.245], [5.946, 8.025, 14.69], [9.003, 2.251, 23.246], [1.637, 10.012, 17.931], [0.482, 0.343, 13.961], [0.248, 8.648, 23.672], [0.252, 4.836, 22.153], [9.381, 6.298, 19.516], [10.132, 9.819, 12.409], [2.005, 1.001, 21.658], [7.109, 10.266, 20.018], [-0.186, 9.088, 18.209], [3.748, 3.395, 23.674], [5.523, 5.854, 19.373], [5.356, 4.631, 15.489], [9.006, 3.72, 21.859], [7.245, 0.958, 23.615], [7.35, 5.215, 19.966], [0.259, 6.208, 23.622], [0.251, 10.087, 22.145], [8.52, 8.007, 18.788], [2.007, 6.251, 21.666], [2.001, 8.976, 21.863], [9.002, 6.247, 21.668], [7.254, 6.207, 23.624], [1.353, 2.352, 18.521], [5.289, 1.171, 19.546], [5.501, 0.998, 21.659], [3.754, 8.645, 23.671], [5.503, 7.499, 23.25], [5.088, 2.567, 15.212], [6.946, 2.352, 19.533], [9.003, 7.503, 23.247], [2.034, 6.884, 15.83], [5.183, 6.612, 15.756], [5.5, 2.25, 23.243], [7.254, 4.837, 22.15], [3.753, 6.204, 23.628], [3.781, 10.241, 20.011], [3.809, 4.966, 20.021], [2.794, 7.591, 19.317], [2.928, 8.05, 9.594], [-0.021, 7.007, 14.13], [8.844, 6.092, 15.379], [-0.098, 2.487, 16.566], [6.979, 1.081, 15.487], [0.35, 4.853, 20.052], [8.926, 5.375, 17.806], [3.26, 2.873, 13.814], [3.252, 6.931, 11.458], [7.172, 4.6, 14.644], [7.02, 8.894, 16.179], [2.1, 5.105, 17.798], [3.334, 10.26, 16.074], [5.841, 4.69, 17.723], [6.669, 4.961, 12.37], [1.648, 1.581, 15.179], [-0.002, 3.179, 10.768]]}, "run_times": ["melt and quench of 2 cells with the learned potential PET-MAD, 64 runs (162 atoms): 4,202 to 8,250 s each on 4 vCPUs (AMD EPYC).", "r²SCAN relaxation, 127 runs (162 atoms): 141 to 1,299 s each on 16 vCPUs (AMD EPYC, Intel Xeon).", "HSE06 single point, 4 runs (162 atoms): 503 to 770 s each on 16 vCPUs (AMD EPYC, Intel Xeon)."]}